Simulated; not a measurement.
{"series": "insertion in a surface bond, as the crystal changes (reaction: InCH₃(g) + H* → InH(CH₃)*; face: (000-1); cover of the other sites: H; at a surface N atom, with one top atom in four uncovered)", "what_changes": "the crystal", "about": "These values are gathered from the members' own records, and the series may have further members that aren't given here. A pair of members is compared in the methods that have both. The methods disagree on it if two put it in opposite orders, each by more than any stated margin, and it's otherwise too close to tell if one is within that margin. Signs are counted likewise. A percentage is null where the mean size is within the margin. Agreement between methods doesn't show that they're right.", "quantities": [{"quantity": "the barrier from the lowest earlier minimum on the surface to the saddle, in eV", "methods_and_checks": ["Plane-wave PAW DFT on slabs in the DFT code, with no zero-point terms. A learned potential proposed the structures, r²SCAN+rVV10 converged them, and any other method is a single point on those. This sort of step hasn't been checked against measurements. Where 17 of our saddles' energies from the gas were set against experiments, mostly for small molecules on silicon and metals, r²SCAN+rVV10 was off by 0.38 eV on average (70% of their mean size), and too low in 16. On the same structures the error was 0.30 eV (55%) in rev-vdW-DF2, 0.28 eV (51%) in RPBE. RPBE has no dispersion term, so can put a state that dispersion binds, as it does a large adsorbed molecule, far too high. The methods' agreement is therefore also counted without it."], "members": [{"member": "GaN", "r²SCAN+rVV10": 1.53, "HSE06-D3(BJ)": 1.68, "rev-vdW-DF2": 1.51, "RPBE": 1.51, "ωB97M-V": 1.78}, {"member": "InN", "r²SCAN+rVV10": 1.63, "HSE06-D3(BJ)": 1.76, "rev-vdW-DF2": 1.59, "RPBE": 1.54}], "agreement": {"margin": 0.03, "all methods but RPBE": {"on_each_member's_sign": {"agree": 2, "disagree": 0}, "on_each_pair's_order": {"agree": 1, "disagree": 0}}, "all methods": {"on_each_member's_sign": {"agree": 2, "disagree": 0}, "on_each_pair's_order": {"agree": 0, "disagree": 0, "too_close_to_tell": 1}}, "HSE06-D3(BJ) against r²SCAN+rVV10": {"on_each_member's_sign": {"agree": 2, "disagree": 0}, "on_each_pair's_order": {"agree": 1, "disagree": 0}, "mean_difference": 0.14, "mean_absolute_difference_as_percent_of_the_mean_size": 8.9, "mean_absolute_difference_in_changes_between_members_as_percent_of_their_mean_size": 20.0}, "rev-vdW-DF2 against r²SCAN+rVV10": {"on_each_member's_sign": {"agree": 2, "disagree": 0}, "on_each_pair's_order": {"agree": 1, "disagree": 0}, "mean_difference": -0.03, "mean_absolute_difference_as_percent_of_the_mean_size": 1.9, "mean_absolute_difference_in_changes_between_members_as_percent_of_their_mean_size": 20.0}, "RPBE against r²SCAN+rVV10": {"on_each_member's_sign": {"agree": 2, "disagree": 0}, "on_each_pair's_order": {"agree": 0, "disagree": 0, "too_close_to_tell": 1}, "mean_difference": -0.055, "mean_absolute_difference_as_percent_of_the_mean_size": 3.5, "mean_absolute_difference_in_changes_between_members_as_percent_of_their_mean_size": 70.0}}}, {"quantity": "the largest rise on the whole way from the reactants to the products, any desorption included, in eV", "methods_and_checks": ["Plane-wave PAW DFT on slabs in the DFT code, with no zero-point terms. A learned potential proposed the structures, r²SCAN+rVV10 converged them, and any other method is a single point on those. This sort of step hasn't been checked against measurements. Where 17 of our saddles' energies from the gas were set against experiments, mostly for small molecules on silicon and metals, r²SCAN+rVV10 was off by 0.38 eV on average (70% of their mean size), and too low in 16. On the same structures the error was 0.30 eV (55%) in rev-vdW-DF2, 0.28 eV (51%) in RPBE. RPBE has no dispersion term, so can put a state that dispersion binds, as it does a large adsorbed molecule, far too high. The methods' agreement is therefore also counted without it."], "members": [{"member": "GaN", "r²SCAN+rVV10": 1.53, "HSE06-D3(BJ)": 1.68, "rev-vdW-DF2": 1.51, "RPBE": 1.51, "ωB97M-V": 1.78}, {"member": "InN", "r²SCAN+rVV10": 1.63, "HSE06-D3(BJ)": 1.76, "rev-vdW-DF2": 1.59, "RPBE": 1.54}], "agreement": {"margin": 0.03, "all methods but RPBE": {"on_each_member's_sign": {"agree": 2, "disagree": 0}, "on_each_pair's_order": {"agree": 1, "disagree": 0}}, "all methods": {"on_each_member's_sign": {"agree": 2, "disagree": 0}, "on_each_pair's_order": {"agree": 0, "disagree": 0, "too_close_to_tell": 1}}, "HSE06-D3(BJ) against r²SCAN+rVV10": {"on_each_member's_sign": {"agree": 2, "disagree": 0}, "on_each_pair's_order": {"agree": 1, "disagree": 0}, "mean_difference": 0.14, "mean_absolute_difference_as_percent_of_the_mean_size": 8.9, "mean_absolute_difference_in_changes_between_members_as_percent_of_their_mean_size": 20.0}, "rev-vdW-DF2 against r²SCAN+rVV10": {"on_each_member's_sign": {"agree": 2, "disagree": 0}, "on_each_pair's_order": {"agree": 1, "disagree": 0}, "mean_difference": -0.03, "mean_absolute_difference_as_percent_of_the_mean_size": 1.9, "mean_absolute_difference_in_changes_between_members_as_percent_of_their_mean_size": 20.0}, "RPBE against r²SCAN+rVV10": {"on_each_member's_sign": {"agree": 2, "disagree": 0}, "on_each_pair's_order": {"agree": 0, "disagree": 0, "too_close_to_tell": 1}, "mean_difference": -0.055, "mean_absolute_difference_as_percent_of_the_mean_size": 3.5, "mean_absolute_difference_in_changes_between_members_as_percent_of_their_mean_size": 70.0}}}, {"quantity": "the saddle's energy from the gas, in eV", "methods_and_checks": ["Plane-wave PAW DFT on slabs in the DFT code, with no zero-point terms. A learned potential proposed the structures, r²SCAN+rVV10 converged them, and any other method is a single point on those. This sort of step hasn't been checked against measurements. Where 17 of our saddles' energies from the gas were set against experiments, mostly for small molecules on silicon and metals, r²SCAN+rVV10 was off by 0.38 eV on average (70% of their mean size), and too low in 16. On the same structures the error was 0.30 eV (55%) in rev-vdW-DF2, 0.28 eV (51%) in RPBE. RPBE has no dispersion term, so can put a state that dispersion binds, as it does a large adsorbed molecule, far too high. The methods' agreement is therefore also counted without it."], "members": [{"member": "GaN", "r²SCAN+rVV10": 0.25, "HSE06-D3(BJ)": 0.31, "rev-vdW-DF2": 0.44, "RPBE": 1.12, "ωB97M-V": 0.55}, {"member": "InN", "r²SCAN+rVV10": 0.15, "HSE06-D3(BJ)": 0.24, "rev-vdW-DF2": 0.35, "RPBE": 0.98}], "agreement": {"margin": 0.03, "all methods but RPBE": {"on_each_member's_sign": {"agree": 2, "disagree": 0}, "on_each_pair's_order": {"agree": 1, "disagree": 0}}, "all methods": {"on_each_member's_sign": {"agree": 2, "disagree": 0}, "on_each_pair's_order": {"agree": 1, "disagree": 0}}, "HSE06-D3(BJ) against r²SCAN+rVV10": {"on_each_member's_sign": {"agree": 2, "disagree": 0}, "on_each_pair's_order": {"agree": 1, "disagree": 0}, "mean_difference": 0.075, "mean_absolute_difference_as_percent_of_the_mean_size": 37.5, "mean_absolute_difference_in_changes_between_members_as_percent_of_their_mean_size": 30.0}, "rev-vdW-DF2 against r²SCAN+rVV10": {"on_each_member's_sign": {"agree": 2, "disagree": 0}, "on_each_pair's_order": {"agree": 1, "disagree": 0}, "mean_difference": 0.195, "mean_absolute_difference_as_percent_of_the_mean_size": 97.5, "mean_absolute_difference_in_changes_between_members_as_percent_of_their_mean_size": 10.0}, "RPBE against r²SCAN+rVV10": {"on_each_member's_sign": {"agree": 2, "disagree": 0}, "on_each_pair's_order": {"agree": 1, "disagree": 0}, "mean_difference": 0.85, "mean_absolute_difference_as_percent_of_the_mean_size": 425.0, "mean_absolute_difference_in_changes_between_members_as_percent_of_their_mean_size": 40.0}}}, {"quantity": "the adsorption energy, in eV", "methods_and_checks": ["Plane-wave PAW DFT on slabs in the DFT code, with no zero-point terms. A learned potential proposed the structures, r²SCAN+rVV10 converged them, and any other method is a single point on those. This sort of step hasn't been checked against measurements. Where 17 of our saddles' energies from the gas were set against experiments, mostly for small molecules on silicon and metals, r²SCAN+rVV10 was off by 0.38 eV on average (70% of their mean size), and too low in 16. On the same structures the error was 0.30 eV (55%) in rev-vdW-DF2, 0.28 eV (51%) in RPBE. RPBE has no dispersion term, so can put a state that dispersion binds, as it does a large adsorbed molecule, far too high. The methods' agreement is therefore also counted without it."], "members": [{"member": "GaN", "r²SCAN+rVV10": -1.29, "HSE06-D3(BJ)": -1.38, "rev-vdW-DF2": -1.07, "RPBE": -0.39, "ωB97M-V": -1.23}, {"member": "InN", "r²SCAN+rVV10": -1.49, "HSE06-D3(BJ)": -1.52, "rev-vdW-DF2": -1.25, "RPBE": -0.56}], "agreement": {"margin": 0.03, "all methods but RPBE": {"on_each_member's_sign": {"agree": 2, "disagree": 0}, "on_each_pair's_order": {"agree": 1, "disagree": 0}}, "all methods": {"on_each_member's_sign": {"agree": 2, "disagree": 0}, "on_each_pair's_order": {"agree": 1, "disagree": 0}}, "HSE06-D3(BJ) against r²SCAN+rVV10": {"on_each_member's_sign": {"agree": 2, "disagree": 0}, "on_each_pair's_order": {"agree": 1, "disagree": 0}, "mean_difference": -0.06, "mean_absolute_difference_as_percent_of_the_mean_size": 4.3, "mean_absolute_difference_in_changes_between_members_as_percent_of_their_mean_size": 30.0}, "rev-vdW-DF2 against r²SCAN+rVV10": {"on_each_member's_sign": {"agree": 2, "disagree": 0}, "on_each_pair's_order": {"agree": 1, "disagree": 0}, "mean_difference": 0.23, "mean_absolute_difference_as_percent_of_the_mean_size": 16.5, "mean_absolute_difference_in_changes_between_members_as_percent_of_their_mean_size": 10.0}, "RPBE against r²SCAN+rVV10": {"on_each_member's_sign": {"agree": 2, "disagree": 0}, "on_each_pair's_order": {"agree": 1, "disagree": 0}, "mean_difference": 0.915, "mean_absolute_difference_as_percent_of_the_mean_size": 65.8, "mean_absolute_difference_in_changes_between_members_as_percent_of_their_mean_size": 15.0}}}, {"quantity": "the reaction energy, in eV", "methods_and_checks": ["Plane-wave PAW DFT on slabs in the DFT code, with no zero-point terms. A learned potential proposed the structures, r²SCAN+rVV10 converged them, and any other method is a single point on those. This sort of step hasn't been checked against measurements. Where 17 of our saddles' energies from the gas were set against experiments, mostly for small molecules on silicon and metals, r²SCAN+rVV10 was off by 0.38 eV on average (70% of their mean size), and too low in 16. On the same structures the error was 0.30 eV (55%) in rev-vdW-DF2, 0.28 eV (51%) in RPBE. RPBE has no dispersion term, so can put a state that dispersion binds, as it does a large adsorbed molecule, far too high. The methods' agreement is therefore also counted without it."], "members": [{"member": "GaN", "r²SCAN+rVV10": -1.0, "HSE06-D3(BJ)": -0.99, "rev-vdW-DF2": -0.64, "RPBE": 0.04, "ωB97M-V": -0.92}, {"member": "InN", "r²SCAN+rVV10": -0.92, "HSE06-D3(BJ)": -0.83, "rev-vdW-DF2": -0.55, "RPBE": 0.12}], "agreement": {"margin": 0.03, "all methods but RPBE": {"on_each_member's_sign": {"agree": 2, "disagree": 0}, "on_each_pair's_order": {"agree": 1, "disagree": 0}}, "all methods": {"on_each_member's_sign": {"agree": 0, "disagree": 2}, "on_each_pair's_order": {"agree": 1, "disagree": 0}}, "HSE06-D3(BJ) against r²SCAN+rVV10": {"on_each_member's_sign": {"agree": 2, "disagree": 0}, "on_each_pair's_order": {"agree": 1, "disagree": 0}, "mean_difference": 0.05, "mean_absolute_difference_as_percent_of_the_mean_size": 5.2, "mean_absolute_difference_in_changes_between_members_as_percent_of_their_mean_size": 100.0}, "rev-vdW-DF2 against r²SCAN+rVV10": {"on_each_member's_sign": {"agree": 2, "disagree": 0}, "on_each_pair's_order": {"agree": 1, "disagree": 0}, "mean_difference": 0.365, "mean_absolute_difference_as_percent_of_the_mean_size": 38.0, "mean_absolute_difference_in_changes_between_members_as_percent_of_their_mean_size": 12.5}, "RPBE against r²SCAN+rVV10": {"on_each_member's_sign": {"agree": 0, "disagree": 2}, "on_each_pair's_order": {"agree": 1, "disagree": 0}, "mean_difference": 1.04, "mean_absolute_difference_as_percent_of_the_mean_size": 108.3, "mean_absolute_difference_in_changes_between_members_as_percent_of_their_mean_size": 0.0}}}]}